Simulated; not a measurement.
{"formula": "C11H17NO", "space_group": "C2", "property": "orbital make-up of the electronic states", "method": {"name": "r²SCAN+rVV10, with Löwdin's projections of the states", "program": "our DFT code", "known_error": "In our tests on 61 crystals, our DFT code and VASP agreed within 0.05 eV on a centre and 1 point on a share nine times in ten, but another choice of orbitals often changes a share by 10 to 60% of itself, and typically moves a centre by 0.1 eV, or by 0.3 for an early metal's d and 0.7 for a metal's p."}, "notes": ["Our DFT code projects the states on free atoms' orbitals, made orthogonal by Löwdin's method, and our own script averages over energy, so counts and shares are approximate.", "A shell's centre is the mean energy of the middle 80% of its filled states, over all its element's atoms, and its marks are the means around their 10% and 90% points. Its count includes its share of the bonds, so a formally empty shell has one too.", "What a shell has below the lowest energy that is counted, as in the 2s bands of N, O and F, is left out, so its count can be short.", "Energies are from the valence-band top, and states are counted down to −12 eV. A shell may have gaps between its marks, so its centre is a mean and needn't be a level. Weight in a distant band can pull a mark far out, and the centre too.", "The shares of the highest filled and the lowest empty state are means over any states that are degenerate with them. Those within 0.3 eV can differ, since a flatter band nearby can outweigh that state.", "The rest of the states lies in shells that aren't named, such as most elements' outer s, or in no orbital, as between the atoms.", "The remaining notes are on the crystal's structure and ground state.", "In a crystal of molecules, the gap in r²SCAN+rVV10 was typically 35 to 45% narrower than by G₀W₀ in our tests."], "values": {"filled_shells": {"C 2p": {"electrons_per_atom": 2.9, "centre_eV": -4.76, "lower_mark_eV": -8.7, "upper_mark_eV": -1.4}, "H 1s": {"electrons_per_atom": 0.7, "centre_eV": -5.25, "lower_mark_eV": -9.3, "upper_mark_eV": -2.7}, "O 2p": {"electrons_per_atom": 4.8, "centre_eV": -3.45, "lower_mark_eV": -8.1, "upper_mark_eV": -0.6}, "N 2p": {"electrons_per_atom": 3.3, "centre_eV": -3.84, "lower_mark_eV": -8.2, "upper_mark_eV": -0.1}}, "shares_within_0.3_eV_of_the_valence_band_top_percent": {"N 2p": 48, "C 2p": 18, "H 1s": 15, "O 2p": 14, "the rest": 6}, "shares_within_0.3_eV_of_the_conduction_band_bottom_percent": {"C 2p": 89, "H 1s": 3, "the rest": 8}, "shares_of_the_highest_filled_state_percent": {"N 2p": 48, "C 2p": 18, "H 1s": 14, "O 2p": 14, "the rest": 6}, "shares_of_the_lowest_empty_state_percent": {"C 2p": 89, "H 1s": 2, "the rest": 9}}, "structure": {"cell": {"a": 16.202, "b": 5.903, "c": 11.077, "beta": 111.15}, "sites": [["C", "4c", 0.0725, 0, 0.3614], ["C", "4c", 0.0869, 0.6193, 0.4375], ["C", "4c", 0.0936, 0.619, 0.1761], ["C", "4c", 0.117, 0.3113, 0.8587], ["C", "4c", 0.1223, 0.1255, 0.9386], ["C", "4c", 0.1572, 0.3042, 0.7671], ["C", "4c", 0.1625, 0.7409, 0.2893], ["C", "4c", 0.1676, 0.9327, 0.9254], ["C", "4c", 0.2027, 0.111, 0.7532], ["C", "4c", 0.2067, 0.9249, 0.8324], ["C", "4c", 0.2504, 0.6082, 0.343], ["H", "4c", 0.0088, 0.9644, 0.2837], ["H", "4c", 0.0216, 0.5772, 0.3652], ["H", "4c", 0.0328, 0.7185, 0.137], ["H", "4c", 0.0584, 0.0524, 0.4467], ["H", "4c", 0.0773, 0.6753, 0.5255], ["H", "4c", 0.0775, 0.4535, 0.2055], ["H", "4c", 0.0821, 0.4628, 0.8681], ["H", "4c", 0.0918, 0.132, 1.0112], ["H", "4c", 0.1056, 0.1392, 0.3326], ["H", "4c", 0.1187, 0.5911, 0.0983], ["H", "4c", 0.1281, 0.4686, 0.4583], ["H", "4c", 0.1538, 0.4509, 0.7063], ["H", "4c", 0.1742, 0.7882, 0.9886], ["H", "4c", 0.179, 0.9031, 0.2554], ["H", "4c", 0.2082, 0.1999, 0.5701], ["H", "4c", 0.2165, 0.8521, 0.537], ["H", "4c", 0.2419, 0.7747, 0.8219], ["O", "4c", 0.2358, 0.3849, 0.3769], ["N", "4c", 0.1308, 0.8022, 0.395]], "relaxed_in": "r²SCAN+rVV10", "starting_structure": "a measured one from the Crystallography Open Database"}, "ground_state": {"method": "r²SCAN+rVV10", "program": "our DFT code", "energy_above_hull_meV_per_atom": 135, "magnetic_order": "none"}, "notes_on_the_results": {"notes": ["The remaining notes are on the crystal's structure and ground state.", "Its volume ends 7% smaller than in the measured structure from which it began. The calculation leaves out thermal and zero-point expansion."]}, "run_times": {"this_property": ["Our DFT code, r²SCAN+rVV10 single point with density of states (60 atoms, 75 k-points, 600-point k-mesh for the density of states): 2.9 min on 16 vCPUs (AMD EPYC)."]}}